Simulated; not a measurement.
{"formula": "Cd2ZnSe3", "space_group": "Imm2", "property": "surface energy and band edges", "of": {"face": "(0 1 0)", "termination": "CdSe, with ZnSe at 2.03 Å beneath it as cut"}, "method": {"name": "r²SCAN+rVV10 on a slab, with HSE06 for the band edges that are marked so", "program": "dft", "known_error": "In our tests on ten faces, ionisation energies were on average 0.4 eV off in HSE06 and 0.8 in r²SCAN, and up to 1.1 and 1.7 too low (MgO), and seven faces' affinities 0.3 and 0.4 eV off on average, and up to 0.9 and 1.2; the surface energy is untested."}, "notes": ["The cut breaks 8.0 Cd–Se (2.64 Å) bonds per nm², for the two new faces together.", "The slab is bare and stoichiometric. A learned potential (PET-OMat) chose its cut and starting positions, from which r²SCAN+rVV10 relaxed it, with its middle held. A reconstruction may have been missed.", "The remaining notes are on the crystal's structure and ground state.", "The gap in r²SCAN+rVV10 is typically 20 to 30% too narrow, by our tests."], "structure": {"cell": {"a": 4.179, "b": 12.61, "c": 5.976}, "sites": [["Cd", "4d", 0, 0.3367, 0], ["Zn", "2a", 0, 0, 0.0014], ["Se", "2b", 0, 0.5, 0.7237], ["Se", "4d", 0, 0.1586, 0.7676]], "relaxed_in": "r²SCAN+rVV10", "starting_structure": "a calculated one from the Alexandria database", "slab": {"atoms": 18, "thickness_A": 18.9, "surface_cell": {"a": 4.18, "b": 5.98, "gamma": 90.0}}}, "values": {"surface_energy_J_per_m2": 0.49, "ionisation_energy_eV": 5.95, "electron_affinity_eV": 4.77, "ionisation_energy_hse06_eV": 6.25, "electron_affinity_hse06_eV": 4.54, "gap_at_face_eV": 1.18, "tensile_surface_stress_averaged_over_directions_N_per_m": 0.2, "outer_atoms_move_out_from_slab_middle_A": {"Se": 0.2, "Cd": -0.54}}, "ground_state": {"method": "r²SCAN+rVV10", "program": "dft", "energy_above_hull_meV_per_atom": 8, "magnetic_order": "none"}, "run_times": {"this_property": ["The learned potential PET-OMat, first guess at the structure, which DFT may not use (6 atoms): 10 s on 4 vCPUs (AMD EPYC).", "The learned potential PET-OMat, screening and relaxations of candidate slabs, 3 runs (at most 128 atoms): from 20 s (1 face) to 2.8 min (14 faces) on 16 vCPUs (Intel Xeon), summing to 3.9 min.", "r²SCAN+rVV10 relaxation in a fixed cell, 2 runs (cell with vacuum): 17 s (12 atoms, 12 k-points, 5 steps) and 55 s (30 atoms, 6 k-points, 4 steps) on 4 vCPUs (AMD EPYC).", "r²SCAN+rVV10 relaxation in a fixed cell, 3 runs (cell with vacuum): from 22 s (18 atoms, 12 k-points, 5 steps) to 1.7 min (48 atoms, 6 k-points, 5 steps) on 16 vCPUs (AMD EPYC), summing to 3.1 min.", "r²SCAN+rVV10 relaxation in a fixed cell (30 atoms, 6 k-points, cell with vacuum, 5 steps): 4 s on one H100 GPU.", "r²SCAN+rVV10 single point, 9 runs: from 6 s (6 atoms, 80 k-points) to 69 s (30 atoms, 8 k-points, cell with vacuum) on 4 vCPUs, summing to 3.6 min.", "r²SCAN+rVV10 single point, 4 runs (cell with vacuum): from 15 s (30 atoms, 4 k-points) to 56 s (48 atoms, 8 k-points) on 16 vCPUs (AMD EPYC), summing to 2.5 min.", "r²SCAN+rVV10 single point with band energies, 3 runs (cell with vacuum): from 42 s (18 atoms, 20 k-points, bands at 33 k-points) to 1.7 min (48 atoms, 8 k-points, bands at 18 k-points) on 16 vCPUs (AMD EPYC), summing to 4.2 min.", "r²SCAN+rVV10 single point with band energies, 2 runs (6 atoms, bands at 1 k-point): 6 s (48 k-points) and 9 s (135 k-points) on 4 vCPUs (AMD EPYC).", "HSE06 single point (6 atoms, 135 k-points): 12 s on 16 vCPUs (AMD EPYC).", "HSE06 single point, 3 runs (cell with vacuum): from 92 s (12 atoms, 9 k-points) to 20 min (30 atoms, 4 k-points) on 16 vCPUs (AMD EPYC), summing to 31 min.", "Together these used 12 vCPU-hours and 4 s of an H100.", "These runs were for 3 cuts of its faces together."]}}